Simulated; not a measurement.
{"formula": "Y7Rh3", "space_group": "P6_3mc", "property": "Bader charges", "method": {"name": "r²SCAN, with Bader's analysis of the density", "program": "our DFT code", "known_error": "In our tests on over 100 crystals, our DFT code's and VASP's mean charges of an element differed by 0.01 e in the median, and by about 0.3 e at most, in perchlorates, where our DFT code's match a calculation with all the electrons."}, "notes": ["Sites are numbered by element in the order of the structure's list, and are given only where an element's atoms differ by 0.05 e or more.", "A Bader charge is not an oxidation state: in a salt it's usually smaller, and in an alloy it also counts how the atoms share the space.", "Our own script averages the atoms' charges, and gives any maximum of the density on a bond between two like atoms of a non-metal or metalloid to those atoms.", "The remaining notes are on the crystal's structure and ground state.", "A real form can lie above another if it is made at high pressure or temperature. DFT can also misrank two forms, as r²SCAN puts rutile above anatase, and hcp Co above bcc."], "caution": "Some of these results are doubtful; see the notes after them.", "values": {"mean_charges_e": null}, "structure": {"cell": {"a": 9.823, "c": 6.229}, "sites": [["Y", "2b", "1/3", "2/3", 0], ["Y", "6c", 0.1246, 0.8754, 0.2037], ["Y", "6c", 0.4582, 0.5418, 0.5208], ["Rh", "6c", 0.1892, 0.8108, 0.7798]], "relaxed_in": "r²SCAN", "starting_structure": "a calculated one from the Materials Project"}, "ground_state": {"method": "r²SCAN", "program": "our DFT code", "energy_above_hull_meV_per_atom": 6, "magnetic_order": "ferromagnetic"}, "notes_on_the_results": {"notes": ["A run for this analysis departs from the ground state's: a moment differs by 0.31 μB. So one of the two isn't converged, or they are in different states. For that reason its figures, which follow, don't count as the crystal's values.", "Bader charges, in e, as each element's mean: Y +1.15 and Rh −2.69.", "Where an element's atoms differ, their charges by site are: Y1 +1.24, Y2 +1.26 and Y3 +1.02.", "The atoms' regions have mean volumes, in Å³, of: Y 21.5 and Rh 36.6.", "The remaining notes are on the crystal's structure and ground state.", "The crystal lies 6 meV per atom above another structure of this formula, one built by analogy with a form of Pr₇Ru₃, in space group Pnma.", "DFT often gives a metal weak moments that the real one lacks, so this one's may not be real."]}, "run_times": {"this_property": ["Our DFT code, r²SCAN single point with Bader charges, 2 runs (20 atoms, 200 k-points, spin-polarised): 88 s to 1.7 min each on 16 vCPUs (AMD EPYC)."]}}